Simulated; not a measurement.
{"formula": "SrSnS3", "space_group": "Pnma", "property": "spin–orbit splittings at the band edges", "method": {"name": "r²SCAN with spin–orbit coupling", "program": "dft", "known_error": "In our tests on 11 semiconductors with no atom heavier than tellurium, r²SCAN's split-off energies were typically 5% under the measured ones (in Carrier and Wei, arXiv:cond-mat/0403409), while its gaps are usually too narrow, and its spin splittings have had only one test against measurement (Sakano et al., arXiv:1205.3005)."}, "notes": ["The bands, and so the gap, were made self-consistent with spin–orbit coupling, with no atom moved.", "The crystal has an inversion, which with time reversal keeps every level twofold, so no band's spins are split.", "Coordinates of k are in the reciprocal axes of the conventional cell.", "The remaining notes are on the crystal's structure and ground state.", "The gap in r²SCAN is typically 20 to 30% too narrow, by our tests."], "structure": {"cell": {"a": 8.336, "b": 3.888, "c": 14.179}, "sites": [["Sr", "4c", 0.0754, 0.25, 0.1769], ["Sn", "4c", 0.3278, 0.25, 0.9422], ["S", "4c", 0.2039, 0.25, 0.785], ["S", "4c", 0.3472, 0.25, 0.5047], ["S", "4c", 0.4737, 0.25, 0.1043]], "relaxed_in": "r²SCAN", "starting_structure": "a calculated one from the Materials Project"}, "values": {"r²SCAN_gap_without_the_coupling_eV": 1.12, "r²SCAN_gap_with_the_coupling_eV": 1.12, "valence_top_at": "near k = (0, 0.18, 0.18)", "conduction_bottom_at": "near k = (0.25, 0, 0)", "valence_spin_splitting_meV": 0, "valence_spin_splitting_coefficient_α_eV_Å": 0, "conduction_spin_splitting_meV": 0, "conduction_spin_splitting_coefficient_α_eV_Å": 0}, "ground_state": {"method": "r²SCAN", "program": "dft", "energy_above_hull_meV_per_atom": 4, "magnetic_order": "none"}, "notes_on_the_results": {"notes": ["Without the coupling, neither edge is a threefold level that lies clear of the other bands, so no split-off energy is given."]}, "run_times": {"this_property": ["r²SCAN+SOC single point with band energies (20 atoms, 24 k-points, with a search for the band edges over many further k-points): 41 s on 16 vCPUs (AMD EPYC)."]}}